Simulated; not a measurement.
{"series": "abstraction by a radical, as the crystal changes (reaction: H(g) + F* → HF(g); face: (111); cover of the other sites: F)", "what_changes": "the crystal", "about": "These values are gathered from the members' own records, and the series may have further members that aren't given here. A pair of members is compared in the methods that have both. The methods disagree on it if two put it in opposite orders, each by more than any stated margin, and it's otherwise too close to tell if one is within that margin. Signs are counted likewise. A percentage is null where the mean size is within the margin. Agreement between methods doesn't show that they're right.", "quantities": [{"quantity": "the barrier from the lowest earlier minimum on the surface to the saddle, in eV", "methods_and_checks": ["Plane-wave PAW DFT on slabs in the DFT code, with no zero-point terms. A learned potential proposed the structures, r²SCAN+rVV10 converged them, and any other method is a single point on those. This sort of step missed our check against measurements. Against 3 measured activation energies for an H atom to take hydrogen from silicon or diamond, with zero-point terms added and the lowest of our mechanisms for each, r²SCAN+rVV10 was off by 0.15 eV on average (131% of their mean size), and too low in each. Most of that error is diamond's, as silicon has almost no barrier. RPBE has no dispersion term, so can put a state that dispersion binds, as it does a large adsorbed molecule, far too high. The methods' agreement is therefore also counted without it. A value “on a cluster” is a hybrid's on the slab, corrected to the named method on a cluster that is cut from it, and so isn't independent of that hybrid's."], "members": [{"member": "Ge, at a surface Ge atom", "note": "Its radical was aimed by rule.", "r²SCAN+rVV10": 0.3, "CCSD(T) on a cluster": 0.59, "HSE06-D3(BJ)": 0.43, "rev-vdW-DF2": 0.1, "RPBE": 0.26, "ωB97M-V on a cluster": 0.52}, {"member": "Si, at a surface Si atom", "note": "Its radical was aimed by rule.", "r²SCAN+rVV10": 0.88, "CCSD(T) on a cluster": 1.26, "HSE06-D3(BJ)": 0.99, "rev-vdW-DF2": 0.63, "RPBE": 0.72, "ωB97M-V on a cluster": 1.1}], "agreement": {"margin": 0.03, "all methods but CCSD(T) on a cluster and RPBE and ωB97M-V on a cluster": {"on_each_member's_sign": {"agree": 2, "disagree": 0}, "on_each_pair's_order": {"agree": 1, "disagree": 0}}, "all methods": {"on_each_member's_sign": {"agree": 2, "disagree": 0}, "on_each_pair's_order": {"agree": 1, "disagree": 0}}, "HSE06-D3(BJ) against r²SCAN+rVV10": {"on_each_member's_sign": {"agree": 2, "disagree": 0}, "on_each_pair's_order": {"agree": 1, "disagree": 0}, "mean_difference": 0.12, "mean_absolute_difference_as_percent_of_the_mean_size": 20.3, "mean_absolute_difference_in_changes_between_members_as_percent_of_their_mean_size": 3.4}, "rev-vdW-DF2 against r²SCAN+rVV10": {"on_each_member's_sign": {"agree": 2, "disagree": 0}, "on_each_pair's_order": {"agree": 1, "disagree": 0}, "mean_difference": -0.225, "mean_absolute_difference_as_percent_of_the_mean_size": 38.1, "mean_absolute_difference_in_changes_between_members_as_percent_of_their_mean_size": 8.6}, "CCSD(T) on a cluster against r²SCAN+rVV10": {"on_each_member's_sign": {"agree": 2, "disagree": 0}, "on_each_pair's_order": {"agree": 1, "disagree": 0}, "mean_difference": 0.335, "mean_absolute_difference_as_percent_of_the_mean_size": 56.8, "mean_absolute_difference_in_changes_between_members_as_percent_of_their_mean_size": 15.5}, "RPBE against r²SCAN+rVV10": {"on_each_member's_sign": {"agree": 2, "disagree": 0}, "on_each_pair's_order": {"agree": 1, "disagree": 0}, "mean_difference": -0.1, "mean_absolute_difference_as_percent_of_the_mean_size": 16.9, "mean_absolute_difference_in_changes_between_members_as_percent_of_their_mean_size": 20.7}, "ωB97M-V on a cluster against r²SCAN+rVV10": {"on_each_member's_sign": {"agree": 2, "disagree": 0}, "on_each_pair's_order": {"agree": 1, "disagree": 0}, "mean_difference": 0.22, "mean_absolute_difference_as_percent_of_the_mean_size": 37.3, "mean_absolute_difference_in_changes_between_members_as_percent_of_their_mean_size": 0.0}}}, {"quantity": "the largest rise on the whole way from the reactants to the products, any desorption included, in eV", "methods_and_checks": ["Plane-wave PAW DFT on slabs in the DFT code, with no zero-point terms. A learned potential proposed the structures, r²SCAN+rVV10 converged them, and any other method is a single point on those. This sort of step missed our check against measurements. Against 3 measured activation energies for an H atom to take hydrogen from silicon or diamond, with zero-point terms added and the lowest of our mechanisms for each, r²SCAN+rVV10 was off by 0.15 eV on average (131% of their mean size), and too low in each. Most of that error is diamond's, as silicon has almost no barrier. RPBE has no dispersion term, so can put a state that dispersion binds, as it does a large adsorbed molecule, far too high. The methods' agreement is therefore also counted without it. A value “on a cluster” is a hybrid's on the slab, corrected to the named method on a cluster that is cut from it, and so isn't independent of that hybrid's."], "members": [{"member": "Ge, at a surface Ge atom", "note": "Its radical was aimed by rule.", "r²SCAN+rVV10": 0.45, "CCSD(T) on a cluster": 0.59, "HSE06-D3(BJ)": 0.43, "rev-vdW-DF2": 0.39, "RPBE": 0.28, "ωB97M-V on a cluster": 0.53}, {"member": "Si, at a surface Si atom", "note": "Its radical was aimed by rule.", "r²SCAN+rVV10": 0.88, "CCSD(T) on a cluster": 1.26, "HSE06-D3(BJ)": 0.99, "rev-vdW-DF2": 0.63, "RPBE": 0.78, "ωB97M-V on a cluster": 1.12}], "agreement": {"margin": 0.03, "all methods but CCSD(T) on a cluster and RPBE and ωB97M-V on a cluster": {"on_each_member's_sign": {"agree": 2, "disagree": 0}, "on_each_pair's_order": {"agree": 1, "disagree": 0}}, "all methods": {"on_each_member's_sign": {"agree": 2, "disagree": 0}, "on_each_pair's_order": {"agree": 1, "disagree": 0}}, "HSE06-D3(BJ) against r²SCAN+rVV10": {"on_each_member's_sign": {"agree": 2, "disagree": 0}, "on_each_pair's_order": {"agree": 1, "disagree": 0}, "mean_difference": 0.045, "mean_absolute_difference_as_percent_of_the_mean_size": 9.8, "mean_absolute_difference_in_changes_between_members_as_percent_of_their_mean_size": 30.2}, "rev-vdW-DF2 against r²SCAN+rVV10": {"on_each_member's_sign": {"agree": 2, "disagree": 0}, "on_each_pair's_order": {"agree": 1, "disagree": 0}, "mean_difference": -0.155, "mean_absolute_difference_as_percent_of_the_mean_size": 23.3, "mean_absolute_difference_in_changes_between_members_as_percent_of_their_mean_size": 44.2}, "CCSD(T) on a cluster against r²SCAN+rVV10": {"on_each_member's_sign": {"agree": 2, "disagree": 0}, "on_each_pair's_order": {"agree": 1, "disagree": 0}, "mean_difference": 0.26, "mean_absolute_difference_as_percent_of_the_mean_size": 39.1, "mean_absolute_difference_in_changes_between_members_as_percent_of_their_mean_size": 55.8}, "RPBE against r²SCAN+rVV10": {"on_each_member's_sign": {"agree": 2, "disagree": 0}, "on_each_pair's_order": {"agree": 1, "disagree": 0}, "mean_difference": -0.135, "mean_absolute_difference_as_percent_of_the_mean_size": 20.3, "mean_absolute_difference_in_changes_between_members_as_percent_of_their_mean_size": 16.3}, "ωB97M-V on a cluster against r²SCAN+rVV10": {"on_each_member's_sign": {"agree": 2, "disagree": 0}, "on_each_pair's_order": {"agree": 1, "disagree": 0}, "mean_difference": 0.16, "mean_absolute_difference_as_percent_of_the_mean_size": 24.1, "mean_absolute_difference_in_changes_between_members_as_percent_of_their_mean_size": 37.2}}}, {"quantity": "the saddle's energy from the gas, in eV", "methods_and_checks": ["Plane-wave PAW DFT on slabs in the DFT code, with no zero-point terms. A learned potential proposed the structures, r²SCAN+rVV10 converged them, and any other method is a single point on those. This sort of step missed our check against measurements. Against 3 measured activation energies for an H atom to take hydrogen from silicon or diamond, with zero-point terms added and the lowest of our mechanisms for each, r²SCAN+rVV10 was off by 0.15 eV on average (131% of their mean size), and too low in each. Most of that error is diamond's, as silicon has almost no barrier. RPBE has no dispersion term, so can put a state that dispersion binds, as it does a large adsorbed molecule, far too high. The methods' agreement is therefore also counted without it. A value “on a cluster” is a hybrid's on the slab, corrected to the named method on a cluster that is cut from it, and so isn't independent of that hybrid's."], "members": [{"member": "Ge, at a surface Ge atom", "note": "Its radical was aimed by rule.", "r²SCAN+rVV10": 0.27, "CCSD(T) on a cluster": 0.58, "HSE06-D3(BJ)": 0.41, "rev-vdW-DF2": 0.08, "RPBE": 0.28, "ωB97M-V on a cluster": 0.53}, {"member": "Si, at a surface Si atom", "note": "Its radical was aimed by rule.", "r²SCAN+rVV10": 0.83, "CCSD(T) on a cluster": 1.25, "HSE06-D3(BJ)": 0.97, "rev-vdW-DF2": 0.58, "RPBE": 0.78, "ωB97M-V on a cluster": 1.12}], "agreement": {"margin": 0.03, "all methods but CCSD(T) on a cluster and RPBE and ωB97M-V on a cluster": {"on_each_member's_sign": {"agree": 2, "disagree": 0}, "on_each_pair's_order": {"agree": 1, "disagree": 0}}, "all methods": {"on_each_member's_sign": {"agree": 2, "disagree": 0}, "on_each_pair's_order": {"agree": 1, "disagree": 0}}, "HSE06-D3(BJ) against r²SCAN+rVV10": {"on_each_member's_sign": {"agree": 2, "disagree": 0}, "on_each_pair's_order": {"agree": 1, "disagree": 0}, "mean_difference": 0.14, "mean_absolute_difference_as_percent_of_the_mean_size": 25.5, "mean_absolute_difference_in_changes_between_members_as_percent_of_their_mean_size": 0.0}, "rev-vdW-DF2 against r²SCAN+rVV10": {"on_each_member's_sign": {"agree": 2, "disagree": 0}, "on_each_pair's_order": {"agree": 1, "disagree": 0}, "mean_difference": -0.22, "mean_absolute_difference_as_percent_of_the_mean_size": 40.0, "mean_absolute_difference_in_changes_between_members_as_percent_of_their_mean_size": 10.7}, "CCSD(T) on a cluster against r²SCAN+rVV10": {"on_each_member's_sign": {"agree": 2, "disagree": 0}, "on_each_pair's_order": {"agree": 1, "disagree": 0}, "mean_difference": 0.365, "mean_absolute_difference_as_percent_of_the_mean_size": 66.4, "mean_absolute_difference_in_changes_between_members_as_percent_of_their_mean_size": 19.6}, "RPBE against r²SCAN+rVV10": {"on_each_member's_sign": {"agree": 2, "disagree": 0}, "on_each_pair's_order": {"agree": 1, "disagree": 0}, "mean_difference": -0.02, "mean_absolute_difference_as_percent_of_the_mean_size": 5.5, "mean_absolute_difference_in_changes_between_members_as_percent_of_their_mean_size": 10.7}, "ωB97M-V on a cluster against r²SCAN+rVV10": {"on_each_member's_sign": {"agree": 2, "disagree": 0}, "on_each_pair's_order": {"agree": 1, "disagree": 0}, "mean_difference": 0.275, "mean_absolute_difference_as_percent_of_the_mean_size": 50.0, "mean_absolute_difference_in_changes_between_members_as_percent_of_their_mean_size": 5.4}}}, {"quantity": "the adsorption energy, in eV", "methods_and_checks": ["Plane-wave PAW DFT on slabs in the DFT code, with no zero-point terms. A learned potential proposed the structures, r²SCAN+rVV10 converged them, and any other method is a single point on those. This sort of step missed our check against measurements. Against 3 measured activation energies for an H atom to take hydrogen from silicon or diamond, with zero-point terms added and the lowest of our mechanisms for each, r²SCAN+rVV10 was off by 0.15 eV on average (131% of their mean size), and too low in each. Most of that error is diamond's, as silicon has almost no barrier. RPBE has no dispersion term, so can put a state that dispersion binds, as it does a large adsorbed molecule, far too high. The methods' agreement is therefore also counted without it. A value “on a cluster” is a hybrid's on the slab, corrected to the named method on a cluster that is cut from it, and so isn't independent of that hybrid's."], "members": [{"member": "Ge, at a surface Ge atom", "note": "Its radical was aimed by rule.", "r²SCAN+rVV10": -0.02, "CCSD(T) on a cluster": -0.01, "HSE06-D3(BJ)": -0.02, "rev-vdW-DF2": -0.03, "RPBE": 0.02, "ωB97M-V on a cluster": 0.01}, {"member": "Si, at a surface Si atom", "note": "Its radical was aimed by rule.", "r²SCAN+rVV10": -0.05, "CCSD(T) on a cluster": -0.01, "HSE06-D3(BJ)": -0.01, "rev-vdW-DF2": -0.05, "RPBE": 0.06, "ωB97M-V on a cluster": 0.02}], "agreement": {"margin": 0.03, "all methods but CCSD(T) on a cluster and RPBE and ωB97M-V on a cluster": {"on_each_member's_sign": {"agree": 0, "disagree": 0, "too_close_to_tell": 2}, "on_each_pair's_order": {"agree": 0, "disagree": 0, "too_close_to_tell": 1}}, "all methods": {"on_each_member's_sign": {"agree": 0, "disagree": 1, "too_close_to_tell": 1}, "on_each_pair's_order": {"agree": 0, "disagree": 0, "too_close_to_tell": 1}}, "HSE06-D3(BJ) against r²SCAN+rVV10": {"on_each_member's_sign": {"agree": 0, "disagree": 0, "too_close_to_tell": 2}, "on_each_pair's_order": {"agree": 0, "disagree": 0, "too_close_to_tell": 1}, "mean_difference": 0.02, "mean_absolute_difference_as_percent_of_the_mean_size": 57.1, "mean_absolute_difference_in_changes_between_members_as_percent_of_their_mean_size": 133.3}, "rev-vdW-DF2 against r²SCAN+rVV10": {"on_each_member's_sign": {"agree": 1, "disagree": 0, "too_close_to_tell": 1}, "on_each_pair's_order": {"agree": 0, "disagree": 0, "too_close_to_tell": 1}, "mean_difference": -0.005, "mean_absolute_difference_as_percent_of_the_mean_size": 14.3, "mean_absolute_difference_in_changes_between_members_as_percent_of_their_mean_size": 33.3}, "CCSD(T) on a cluster against r²SCAN+rVV10": {"on_each_member's_sign": {"agree": 0, "disagree": 0, "too_close_to_tell": 2}, "on_each_pair's_order": {"agree": 0, "disagree": 0, "too_close_to_tell": 1}, "mean_difference": 0.025, "mean_absolute_difference_as_percent_of_the_mean_size": 71.4, "mean_absolute_difference_in_changes_between_members_as_percent_of_their_mean_size": 100.0}, "RPBE against r²SCAN+rVV10": {"on_each_member's_sign": {"agree": 0, "disagree": 1, "too_close_to_tell": 1}, "on_each_pair's_order": {"agree": 0, "disagree": 0, "too_close_to_tell": 1}, "mean_difference": 0.075, "mean_absolute_difference_as_percent_of_the_mean_size": 214.3, "mean_absolute_difference_in_changes_between_members_as_percent_of_their_mean_size": 233.3}, "ωB97M-V on a cluster against r²SCAN+rVV10": {"on_each_member's_sign": {"agree": 0, "disagree": 0, "too_close_to_tell": 2}, "on_each_pair's_order": {"agree": 0, "disagree": 0, "too_close_to_tell": 1}, "mean_difference": 0.05, "mean_absolute_difference_as_percent_of_the_mean_size": 142.9, "mean_absolute_difference_in_changes_between_members_as_percent_of_their_mean_size": 133.3}}}, {"quantity": "the reaction energy, in eV", "methods_and_checks": ["Plane-wave PAW DFT on slabs in the DFT code, with no zero-point terms. A learned potential proposed the structures, r²SCAN+rVV10 converged them, and any other method is a single point on those. This sort of step missed our check against measurements. Against 3 measured activation energies for an H atom to take hydrogen from silicon or diamond, with zero-point terms added and the lowest of our mechanisms for each, r²SCAN+rVV10 was off by 0.15 eV on average (131% of their mean size), and too low in each. Most of that error is diamond's, as silicon has almost no barrier. RPBE has no dispersion term, so can put a state that dispersion binds, as it does a large adsorbed molecule, far too high. The methods' agreement is therefore also counted without it. A value “on a cluster” is a hybrid's on the slab, corrected to the named method on a cluster that is cut from it, and so isn't independent of that hybrid's."], "members": [{"member": "Ge, at a surface Ge atom", "note": "Its radical was aimed by rule.", "r²SCAN+rVV10": -1.33, "CCSD(T) on a cluster": -1.44, "HSE06-D3(BJ)": -1.43, "rev-vdW-DF2": -1.55, "RPBE": -1.57, "ωB97M-V on a cluster": -1.4}, {"member": "Si, at a surface Si atom", "note": "Its radical was aimed by rule.", "r²SCAN+rVV10": -0.24, "CCSD(T) on a cluster": -0.3, "HSE06-D3(BJ)": -0.35, "rev-vdW-DF2": -0.39, "RPBE": -0.48, "ωB97M-V on a cluster": -0.22}], "agreement": {"margin": 0.03, "all methods but CCSD(T) on a cluster and RPBE and ωB97M-V on a cluster": {"on_each_member's_sign": {"agree": 2, "disagree": 0}, "on_each_pair's_order": {"agree": 1, "disagree": 0}}, "all methods": {"on_each_member's_sign": {"agree": 2, "disagree": 0}, "on_each_pair's_order": {"agree": 1, "disagree": 0}}, "HSE06-D3(BJ) against r²SCAN+rVV10": {"on_each_member's_sign": {"agree": 2, "disagree": 0}, "on_each_pair's_order": {"agree": 1, "disagree": 0}, "mean_difference": -0.105, "mean_absolute_difference_as_percent_of_the_mean_size": 13.4, "mean_absolute_difference_in_changes_between_members_as_percent_of_their_mean_size": 0.9}, "rev-vdW-DF2 against r²SCAN+rVV10": {"on_each_member's_sign": {"agree": 2, "disagree": 0}, "on_each_pair's_order": {"agree": 1, "disagree": 0}, "mean_difference": -0.185, "mean_absolute_difference_as_percent_of_the_mean_size": 23.6, "mean_absolute_difference_in_changes_between_members_as_percent_of_their_mean_size": 6.4}, "CCSD(T) on a cluster against r²SCAN+rVV10": {"on_each_member's_sign": {"agree": 2, "disagree": 0}, "on_each_pair's_order": {"agree": 1, "disagree": 0}, "mean_difference": -0.085, "mean_absolute_difference_as_percent_of_the_mean_size": 10.8, "mean_absolute_difference_in_changes_between_members_as_percent_of_their_mean_size": 4.6}, "RPBE against r²SCAN+rVV10": {"on_each_member's_sign": {"agree": 2, "disagree": 0}, "on_each_pair's_order": {"agree": 1, "disagree": 0}, "mean_difference": -0.24, "mean_absolute_difference_as_percent_of_the_mean_size": 30.6, "mean_absolute_difference_in_changes_between_members_as_percent_of_their_mean_size": 0.0}, "ωB97M-V on a cluster against r²SCAN+rVV10": {"on_each_member's_sign": {"agree": 2, "disagree": 0}, "on_each_pair's_order": {"agree": 1, "disagree": 0}, "mean_difference": -0.025, "mean_absolute_difference_as_percent_of_the_mean_size": 5.7, "mean_absolute_difference_in_changes_between_members_as_percent_of_their_mean_size": 8.3}}}]}